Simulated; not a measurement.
{"formula": "FeC2O4·2H2O", "space_group": "C2/c", "property": "electric field gradients and quadrupole couplings", "method": {"name": "r²SCAN+U+rVV10 (U = 2.5 eV on Fe)", "program": "dft", "known_error": "In our tests on 74 crystals, none a known magnet or with a U, 83 quadrupole couplings lay typically 10% from the measured ones, but small ones can be far off, and in four salts with nearly degenerate d orbitals Fe's Mössbauer splittings were mostly 1.6 to 3 times too large."}, "notes": ["The gradients are for atoms at rest. Vzz is the tensor's principal value of largest size. A coupling is the size of eQVzz/h, for the isotope's tabulated quadrupole moment Q (Stone, IAEA, INDC(NDS)-0833, 2021). A site's number counts its element's sites in the structure's order.", "The gradients are those of the magnetic state, whose order, uneven filling of the orbitals or slight distortion can give a site a gradient or an asymmetry that the structure's symmetry forbids. Where it makes a site's atoms differ, the largest is given. An NQR line leaves out the hyperfine field of that order, which would split it.", "Our tests had no ²H. Where water or a CH₃, NH₃ or NH₄ group turns, a measured coupling is an average, and can be far smaller.", "The remaining notes are on the crystal's structure and ground state.", "In our tests on oxides, the gap in r²SCAN with a U missed measured ones by 0.5 eV on average, and was about as often too wide as too narrow.", "r²SCAN+U+rVV10 can choose the wrong magnetic order, or give one to a crystal that really has none."], "caution": "Some of these results are doubtful; see the notes after them.", "values": {"sites": {"Fe": {"Vzz_1e21_V_per_m2": 17.5, "asymmetry": 0.27}, "H1": {"Vzz_1e21_V_per_m2": 3.53, "asymmetry": 0.1, "isotope": "2H", "quadrupole_coupling_size_MHz": 0.244, "highest_NQR_line_MHz": 0.189}, "H2": {"Vzz_1e21_V_per_m2": 3.49, "asymmetry": 0.1, "isotope": "2H", "quadrupole_coupling_size_MHz": 0.241, "highest_NQR_line_MHz": 0.187}, "C": {"Vzz_1e21_V_per_m2": 3.56, "asymmetry": 0.3}, "O1": {"Vzz_1e21_V_per_m2": -10.8, "asymmetry": 0.71, "Vzz_axis": "at 87° to its shortest bond (to C)", "isotope": "17O", "quadrupole_coupling_size_MHz": 6.68, "highest_NQR_line_MHz": 1.85}, "O2": {"Vzz_1e21_V_per_m2": -11.0, "asymmetry": 0.72, "Vzz_axis": "at 86° to its shortest bond (to C)", "isotope": "17O", "quadrupole_coupling_size_MHz": 6.78, "highest_NQR_line_MHz": 1.88}, "O3": {"Vzz_1e21_V_per_m2": -12.3, "asymmetry": 0.85, "Vzz_axis": "at 84° to the line to its nearest atom, an H", "isotope": "17O", "quadrupole_coupling_size_MHz": 7.62, "highest_NQR_line_MHz": 2.06}}}, "structure": {"cell": {"a": 11.026, "b": 5.555, "c": 9.374, "beta": 124.17}, "sites": [["Fe", "4e", 0, 0.0571, 0.25], ["H", "8f", 0.1729, 0.1575, 0.1445], ["H", "8f", 0.2731, -0.123, 0.8472], ["C", "8f", 0.051, 0.4418, 0.8499], ["O", "8f", 0.0878, 0.3568, 0.4232], ["O", "8f", 0.0882, 0.24, 0.9217], ["O", "8f", 0.1891, 0.0576, 0.2396]], "relaxed_in": "r²SCAN+U+rVV10 (U = 2.5 eV on Fe)", "starting_structure": "a measured one from the Crystallography Open Database"}, "ground_state": {"method": "r²SCAN+U+rVV10", "program": "dft", "energy_above_hull_meV_per_atom": 41, "magnetic_order": "antiferromagnetic"}, "notes_on_the_results": {"notes": ["By Löwdin's projections, O1's p orbital along the axis of Vzz holds 1.79 electrons, and the two across it 1.52 each on average; O2's p orbital along the axis of Vzz holds 1.80 electrons, and the two across it 1.52 each on average; O3's p orbital along the axis of Vzz holds 1.93 electrons, and the two across it 1.59 each on average. These counts move charge from anions to cations, so they compare only between sites with like neighbours, and to about 0.03 electron. In our tests such counts followed large changes of a gradient, but not always those of about 10%.", "Where the asymmetry is near 1, Vzz's sign and axis say little.", "The remaining notes are on the crystal's structure and ground state.", "Its volume ends 8% smaller and its cell's a ends 9% shorter than in the measured structure from which it began. The calculation leaves out thermal and zero-point expansion.", "The electrons with a U may settle in several states, and this is the lowest that a search found in this cell."]}, "run_times": {"this_property": ["r²SCAN+U+rVV10 single point with electric field gradients (52 atoms, 96 k-points, spin-polarised): 67 s on 16 vCPUs (AMD EPYC).", "r²SCAN+U+rVV10 single point (52 atoms, 96 k-points, spin-polarised): 81 s on 16 vCPUs (AMD EPYC).", "Together these used 39 vCPU-minutes."]}}